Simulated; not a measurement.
{"formula": "CaAg2Al", "space_group": "Pnma", "property": "Bader charges", "method": {"name": "r²SCAN, with Bader's analysis of the density", "program": "our DFT code", "known_error": "In our tests on over 100 crystals, our DFT code's and VASP's mean charges of an element differed by 0.01 e in the median, and by about 0.3 e at most, in perchlorates, where our DFT code's match a calculation with all the electrons."}, "notes": ["A Bader charge is not an oxidation state: in a salt it's usually smaller, and in an alloy it also counts how the atoms share the space.", "Our own script averages the atoms' charges, and gives any maximum of the density on a bond between two like atoms of a non-metal or metalloid to those atoms.", "Electrons between the atoms, as in an electride, count as an atom's unless the density has a maximum there."], "values": {"mean_charges_e": {"Ca": 1.4, "Ag": -1.14, "Al": 0.88}, "mean_basin_volumes_Å3": {"Ca": 14.6, "Ag": 27.6, "Al": 14.3}}, "structure": {"cell": {"a": 7.741, "b": 7.239, "c": 6.012}, "sites": [["Ca", "4c", 0.0281, 0.25, 0.1474], ["Ag", "8d", 0.1748, 0.054, 0.5847], ["Al", "4c", 0.3735, 0.25, 0.85]], "relaxed_in": "r²SCAN", "starting_structure": "a calculated one from the Alexandria database"}, "ground_state": {"method": "r²SCAN", "program": "our DFT code", "energy_above_hull_meV_per_atom": 6, "magnetic_order": "none"}, "run_times": {"this_property": ["Our DFT code, r²SCAN single point with Bader charges (16 atoms, 280 k-points): 18 s on 16 vCPUs (AMD EPYC)."]}}